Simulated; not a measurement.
{"formula": "MgZnTeSe", "space_group": "R3m", "property": "shifts of the vibrations at Γ with pressure", "method": {"name": "harmonic modes at Γ, from force constants by displacements in r²SCAN+rVV10, in cells with 2% less and more volume, with the shape and atoms relaxed", "program": "The DFT code, with our own scripts for the modes and their slopes", "known_error": "In our tests on 14 insulators without moments, half of 62 measured slopes, all under 10 cm⁻¹ per GPa, were met within 0.4, and nine in ten within 1.1."}, "notes": ["A Grüneisen parameter is −d ln ν/d ln V, and a slope is that times the frequency over the bulk modulus, both at zero pressure and 0 K.", "Under 50 cm⁻¹ neither a Grüneisen parameter nor a slope counts as a value, since a small error in the forces can change them much.", "In our tests, two codes' Grüneisen parameters differed by up to 0.15 for lines above 170 cm⁻¹, and mostly by up to 0.4 for those from 90 to 150, and none under 90 was compared. For a line near 90 cm⁻¹ that pressure softens fast, they were −5.9 and −4.4.", "Polar modes are taken at their transverse frequencies.", "The values leave out spin–orbit coupling.", "The remaining notes are on the crystal's structure and ground state.", "The gap in r²SCAN+rVV10 is typically 20 to 30% too narrow, by our tests.", "With spin–orbit coupling a gap in r²SCAN+rVV10 is usually too narrow, so it needn't be nearer the real one than the gap without."], "structure": {"cell": {"a": 4.263, "c": 20.817}, "sites": [["Mg", "3a", 0, 0, 0], ["Zn", "3a", 0, 0, 0.4881], ["Te", "3a", 0, 0, 0.8654], ["Se", "3a", 0, 0, 0.37]], "relaxed_in": "r²SCAN+rVV10", "starting_structure": "a calculated one, made by putting other elements into a structure from the Materials Project or the Crystallography Open Database and relaxing it with the learned potential PET-OMat"}, "values": {"highest_mode_slope_cm-1_per_GPa": 9.4, "highest_mode_gruneisen_parameter": 1.73, "least_gruneisen_parameter_of_modes_from_50_cm-1": 0.7, "modes": [{"frequency_cm-1": 50, "symmetry": "E", "allowed_in": "Raman and infrared", "gruneisen_parameter": null, "slope_cm-1_per_GPa": null, "kinetic_energy_and_motion": "Se 49%, Te 22%, Mg 16%"}, {"frequency_cm-1": 146, "symmetry": "A1", "allowed_in": "Raman and infrared", "gruneisen_parameter": 0.7, "slope_cm-1_per_GPa": 2.0, "kinetic_energy_and_motion": "Te 50%, Se 29%, Zn 20%"}, {"frequency_cm-1": 179, "symmetry": "E", "allowed_in": "Raman and infrared", "gruneisen_parameter": 1.7, "slope_cm-1_per_GPa": 6.0, "kinetic_energy_and_motion": "Zn 65%, Te 35%"}, {"frequency_cm-1": 202, "symmetry": "A1", "allowed_in": "Raman and infrared", "gruneisen_parameter": 1.48, "slope_cm-1_per_GPa": 5.9, "kinetic_energy_and_motion": "Zn 56%, Se 44%; stretches Zn–Se"}, {"frequency_cm-1": 255, "symmetry": "A1", "allowed_in": "Raman and infrared", "gruneisen_parameter": 1.45, "slope_cm-1_per_GPa": 7.3, "kinetic_energy_and_motion": "Mg 91%"}, {"frequency_cm-1": 276, "symmetry": "E", "allowed_in": "Raman and infrared", "gruneisen_parameter": 1.73, "slope_cm-1_per_GPa": 9.4, "kinetic_energy_and_motion": "Mg 76%, Se 24%; stretches Mg–Se"}], "bulk_modulus_GPa": 51, "percent_change_of_axes_for_1_percent_of_volume": {"a": 0.32, "c": 0.36}}, "ground_state": {"method": "r²SCAN+rVV10", "program": "dft", "energy_above_hull_meV_per_atom": 38, "magnetic_order": "none"}, "notes_on_the_results": {"notes": ["A separate calculation of its harmonic spectrum, by frozen waves, found no imaginary mode at its own wavevectors."]}, "run_times": {"this_property": ["r²SCAN+rVV10 relaxation in a fixed cell, 5 runs (4 atoms, 392 k-points): from 8 s (2 steps) to 20 s (4 steps) on 4 vCPUs (AMD EPYC), summing to 74 s.", "r²SCAN+rVV10 finite-difference Γ-point phonons with their ground state, 3 runs (4 atoms, 196 k-points): 16 to 22 s each on 16 vCPUs (AMD EPYC), summing to 58 s.", "Together these used 20 vCPU-minutes."]}}